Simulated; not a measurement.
{"formula": "Ca2Pt6BP", "space_group": "Pmmn", "property": "electric field gradients and quadrupole couplings", "method": {"name": "r²SCAN", "program": "dft", "known_error": "In our tests on 74 crystals, 83 quadrupole couplings of various elements lay typically 10% from the measured ones, and within 25% four times in five, though small ones can be far off."}, "notes": ["The gradients are for atoms at rest. Vzz is the tensor's principal value of largest size. A coupling is the size of eQVzz/h, for the isotope's tabulated quadrupole moment Q (Stone, IAEA, INDC(NDS)-0833, 2021). A site's number counts its element's sites in the structure's order.", "Spin–orbit coupling is left out, which can move the gradients at and beside Pt. In our tests it moved some heavy elements' by next to nothing, and Bi's in Bi₂Se₃ by over half."], "caution": "Some of these results are doubtful; see the notes after them.", "values": {"sites": {"Ca": {"Vzz_1e21_V_per_m2": 0.37, "asymmetry": 0.25, "isotope": "43Ca", "quadrupole_coupling_size_MHz": 0.364, "highest_NQR_line_MHz": 0.077}, "Pt1": {"Vzz_1e21_V_per_m2": null}, "Pt2": {"Vzz_1e21_V_per_m2": null}, "Pt3": {"Vzz_1e21_V_per_m2": null}, "B": {"Vzz_1e21_V_per_m2": 0.5, "asymmetry": 0.38, "Vzz_axis": "along b", "isotope": "11B", "quadrupole_coupling_size_MHz": 0.491, "highest_NQR_line_MHz": 0.252}, "P": {"Vzz_1e21_V_per_m2": 3.4, "asymmetry": 0.05}}}, "structure": {"origin_choice": 2, "cell": {"a": 5.701, "b": 8.425, "c": 7.117}, "sites": [["Ca", "4e", 0.25, 0.0348, 0.2206], ["Pt", "4e", 0.25, 0.5042, 0.6573], ["Pt", "4f", 0.5093, 0.25, 0.9334], ["Pt", "4f", 0.5114, 0.25, 0.5174], ["B", "2a", 0.25, 0.25, 0.7223], ["P", "2b", 0.25, 0.75, 0.8009]], "relaxed_in": "r²SCAN", "starting_structure": "a calculated one from the Alexandria database"}, "ground_state": {"method": "r²SCAN", "program": "dft", "energy_above_hull_meV_per_atom": 52, "magnetic_order": "none"}, "notes_on_the_results": {"notes": ["In 10²¹ V/m², Vzz comes out as −20.4 (asymmetry 0.06) at Pt1, −27.1 (asymmetry 0.76) at Pt2 and +11.7 (asymmetry 0.18) at Pt3. That isn't given as a value, since it's what is left of large parts that cancel, on which our codes have disagreed.", "By Löwdin's projections, B's p orbital along the axis of Vzz holds 0.92 electrons, and the two across it 0.97 each on average. These counts move charge from anions to cations, so they compare only between sites with like neighbours, and to about 0.03 electron. In our tests an imbalance of under 0.2 electron followed the gradient poorly.", "At Ca and P, a coarser mesh of k-points may change the gradient by up to a quarter, or by 0.04 × 10²¹ V/m² where it is small."]}, "run_times": {"this_property": ["r²SCAN single point with electric field gradients, 2 runs (20 atoms): 21 s (240 k-points) and 42 s (560 k-points) on 16 vCPUs (Intel Xeon).", "r²SCAN single point (20 atoms, 240 k-points): 33 s on 16 vCPUs (Intel Xeon).", "Together these used 26 vCPU-minutes."]}}